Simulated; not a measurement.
{"formula": "Pd5AuBi4", "space_group": "I4", "property": "orbital make-up of the electronic states", "method": {"name": "r²SCAN, with Löwdin's projections of the states", "program": "our DFT code", "known_error": "In our tests on 61 crystals, our DFT code and VASP agreed within 0.05 eV on a centre and 1 point on a share nine times in ten, but another choice of orbitals often changes a share by 10 to 60% of itself, and typically moves a centre by 0.1 eV, or by 0.3 for an early metal's d and 0.7 for a metal's p."}, "notes": ["Our DFT code projects the states on free atoms' orbitals, made orthogonal by Löwdin's method, and our own script averages over energy, so counts and shares are approximate.", "A shell's centre is the mean energy of the middle 80% of its filled states, over all its element's atoms, and its marks are the means around their 10% and 90% points. Its count includes its share of the bonds, so a formally empty shell has one too.", "Energies are from the Fermi level, and states are counted down to −12 eV, or −17 for Bi 6s and Bi 6p. A shell may have gaps between its marks, so its centre is a mean and needn't be a level. Weight in a distant band can pull a mark far out, and the centre too.", "Densities of states are of both spins, and are converged to about 5%, except beside narrow peaks and in dips. Those at the Fermi level are averaged over about 0.1 eV, so beside a steep edge they take in its tail.", "The rest of the states lies in shells that aren't named, such as most elements' outer s, or in no orbital, as between the atoms. Most metals' empty p shells aren't projected on, so their neighbours' counts and shares take in part of that weight.", "These states are calculated without spin–orbit coupling, which would split Au 5d and Bi 6p."], "structure": {"cell": {"a": 8.548, "c": 5.729}, "sites": [["Pd", "2a", 0, 0, 0], ["Pd", "8c", 0.0924, 0.2564, 0.7342], ["Au", "2a", 0, 0, 0.4862], ["Bi", "8c", 0.0717, 0.304, 0.2257]], "relaxed_in": "r²SCAN", "starting_structure": "a calculated one from the Alexandria database"}, "values": {"filled_shells": {"Pd 4d": {"electrons_per_atom": 9.4, "centre_eV": -2.81, "lower_mark_eV": -4.6, "upper_mark_eV": -1.4}, "Au 5d": {"electrons_per_atom": 9.7, "centre_eV": -4.61, "lower_mark_eV": -5.5, "upper_mark_eV": -2.2}, "Bi 6s": {"electrons_per_atom": 1.8, "centre_eV": -10.93, "lower_mark_eV": -12.3, "upper_mark_eV": -4.0}, "Bi 6p": {"electrons_per_atom": 3.0, "centre_eV": -3.4, "lower_mark_eV": -5.8, "upper_mark_eV": -0.6}}, "states_at_the_fermi_level_per_eV_per_atom": 0.41, "mean_states_per_eV_per_atom_in_ranges_from_the_fermi_level": {"−1.5 to 0 eV": 0.63, "−0.3 to 0 eV": 0.45, "0 to 0.3 eV": 0.43, "0 to 1.5 eV": 0.45}, "shares_at_the_fermi_level_percent": {"Bi 6p": 50, "Pd 4d": 29, "Bi 6s": 4, "Au 5d": 2, "the rest": 15}, "states_at_the_fermi_level_per_eV_per_atom_of_its_element": {"Pd 4d": 0.24, "Au 5d": 0.1, "Bi 6s": 0.041, "Bi 6p": 0.52}}, "ground_state": {"method": "r²SCAN", "program": "our DFT code", "energy_above_hull_meV_per_atom": 98, "magnetic_order": "none"}, "notes_on_the_results": {"notes": ["Within 1.5 eV of the Fermi level the density of states, per eV and atom and averaged over about 0.1 eV, is highest (1.18) at the lower end of that range. Within 1.5 eV of the Fermi level it is lowest (0.33) at −0.65 eV."]}, "run_times": {"this_property": ["Our DFT code, r²SCAN single point with density of states (10 atoms, 8×8×8 k-mesh, 14×14×14 k-mesh for the density of states): 2.1 min on 16 vCPUs (Intel Xeon)."]}}